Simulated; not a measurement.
{"formula": "Rb2Li2USe4", "space_group": "C2/m", "property": "electric field gradients and quadrupole couplings", "method": {"name": "r²SCAN+rVV10", "program": "dft", "known_error": "In our tests on 74 crystals, none a known magnet or with a U, 83 quadrupole couplings lay typically 10% from the measured ones, but small ones can be far off, and in four salts with nearly degenerate d orbitals Fe's Mössbauer splittings were mostly 1.6 to 3 times too large."}, "notes": ["The gradients are for atoms at rest. Vzz is the tensor's principal value of largest size. A coupling is the size of eQVzz/h, for the isotope's tabulated quadrupole moment Q (Stone, IAEA, INDC(NDS)-0833, 2021). A site's number counts its element's sites in the structure's order.", "Spin–orbit coupling is left out, which can move the gradients at and beside U. In our tests it moved some heavy elements' by next to nothing, and Bi's in Bi₂Se₃ by over half.", "The gradients are those of the magnetic state, whose order, uneven filling of the orbitals or slight distortion can give a site a gradient or an asymmetry that the structure's symmetry forbids. Where it makes a site's atoms differ, the largest is given. An NQR line leaves out the hyperfine field of that order, which would split it.", "The remaining notes are on the crystal's structure and ground state.", "A partly filled 5f shell has several states in r²SCAN, and a calculation can end in one that is up to 0.1 eV per atom above the lowest, with another gap and another ranking of the magnetic orders.", "The ground state's moments on uranium are the spins alone, without the orbital moments that spin–orbit coupling brings. The real moments on uranium, and their order, may be quite different, or they may vanish.", "r²SCAN puts the filled 5f levels of uranium too high and the empty ones too low, so the real gap may be much wider than r²SCAN's.", "With spin–orbit coupling a gap in r²SCAN+rVV10 is usually too narrow, so it needn't be nearer the real one than the gap without.", "r²SCAN+rVV10 can choose the wrong magnetic order, or give one to a crystal that really has none."], "caution": "Some of these results are doubtful; see the notes after them.", "values": {"sites": {"Rb": {"Vzz_1e21_V_per_m2": -2.03, "asymmetry": 0.09, "isotope": "87Rb", "quadrupole_coupling_size_MHz": 6.54, "highest_NQR_line_MHz": 3.28}, "Li": {"Vzz_1e21_V_per_m2": -0.036, "asymmetry": 0.54, "Vzz_axis": "along b", "isotope": "7Li", "quadrupole_coupling_size_MHz": 0.035, "highest_NQR_line_MHz": 0.018}, "U": {"Vzz_1e21_V_per_m2": null}, "Se1": {"Vzz_1e21_V_per_m2": -1.99, "asymmetry": 0.85}, "Se2": {"Vzz_1e21_V_per_m2": -0.81, "asymmetry": 0.87}}}, "structure": {"cell": {"a": 15.434, "b": 4.281, "c": 7.899, "beta": 109.72}, "sites": [["Rb", "4i", 0.137, 0, 0.5631], ["Li", "4i", 0.3184, 0, 0.0125], ["U", "2a", 0, 0, 0], ["Se", "4i", 0.1935, 0, 0.166], ["Se", "4i", 0.4835, 0, 0.2308]], "relaxed_in": "r²SCAN+rVV10", "starting_structure": "a calculated one from the Alexandria database"}, "ground_state": {"method": "r²SCAN+rVV10", "program": "dft", "energy_above_hull_meV_per_atom": 0, "magnetic_order": "antiferromagnetic"}, "notes_on_the_results": {"notes": ["In 10²¹ V/m², Vzz comes out as +6.06 (asymmetry 0.63) at U. That isn't given as a value, since the f shell may be partly filled, and this calculation can't be relied on for which of its orbitals are filled.", "Where the asymmetry is near 1, Vzz's sign and axis say little."]}, "run_times": {"this_property": ["r²SCAN+rVV10 single point with electric field gradients (18 atoms, 96 k-points, spin-polarised): 9.0 min on 16 vCPUs (AMD EPYC)."]}}